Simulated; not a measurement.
{"formula": "ScCl3", "space_group": "R-3", "property": "the cohesive energy, and the share of it that comes from correlation", "method": {"name": "AFQMC on cohesion, starting from the crystal as relaxed in r²SCAN+rVV10", "program": "Our DFT code; VASP 6.6.1", "as_run": ["Our DFT code calculated the energy by auxiliary-field quantum Monte Carlo (AFQMC) for the structure that r²SCAN+rVV10 relaxed, in a supercell of 8 atoms at one k-point, with a basis made from PBEsol's orbitals. VASP carried it to the infinite crystal by the random-phase approximation (RPA) on Hartree–Fock orbitals."], "by_quantity": ["cohesive energy: AFQMC"], "in_general": "Auxiliary-field quantum Monte Carlo (AFQMC), without a constraint, in a supercell of up to 168 electrons, carried to the infinite crystal by Hartree–Fock and the random-phase approximation (RPA). It leaves out vibrations and spin–orbit coupling. Our DFT code does the random walk, with harder atomic datasets than a ground state's, at their own cutoff. VASP gives Hartree–Fock and the RPA. Our own scripts choose the supercells, extrapolate in the basis and the k-mesh, and add the parts.", "caveats": ["The error is judged from tests against measurements, the walk's noise and the supercell's shape."]}, "notes": ["Our DFT code calculated the energy by auxiliary-field quantum Monte Carlo (AFQMC) for the structure that r²SCAN+rVV10 relaxed, in a supercell of 8 atoms at one k-point, with a basis made from PBEsol's orbitals. VASP carried it to the infinite crystal by the random-phase approximation (RPA) on Hartree–Fock orbitals."], "caution": "Some of these results are doubtful; see the notes after them.", "structure": {"cell": {"a": 6.346, "c": 17.579}, "sites": [["Sc", "6c", 0, 0, 0.1665], ["Cl", "18f", -0.0005, 0.3555, 0.5803]], "relaxed_in": "r²SCAN+rVV10", "starting_structure": "a measured one from the Crystallography Open Database"}, "values": {"cohesive_energy_by_AFQMC_in_eV_per_atom": 4.44, "correction_by_AFQMC_to_the_cohesive_energy_in_eV_per_atom": -0.11, "share_of_the_cohesive_energy_that_comes_from_correlation_in_%": 26}, "notes_on_the_results": {"notes": ["Cohesive energy by AFQMC: 4.44 ± 0.11 eV per atom, from free atoms that are calculated in the same way, without zero-point motion.", "r²SCAN+rVV10 itself gives 4.55 eV per atom, so the correction by AFQMC is −0.11 ± 0.11.", "That correction is no more than its error, so it doesn't settle whether the two methods disagree.", "On the same structure, Hartree–Fock gives 3.28 eV per atom, and with the RPA's correlation on its orbitals it gives 4.19. The walk adds 0.25 to that, since at a complete basis the RPA overstates the free atoms' correlation more than the crystal's. So correlation gives 26 ± 2% of the cohesive energy.", "In the walk of a free atom of Sc, our DFT code warned that another state lies near, and the error allows 0.3 eV for each such atom.", "The error is judged from tests against measurements, the walk's noise and the supercell's shape. Much of it cancels between two forms of one formula, whose corrections have differed by about 0.02 eV per atom in our runs. The walk had 156 orbitals, and was carried to a complete basis by walking with more for each electron in the same cell. The last part of that way is by a rule that we fitted on smaller crystals and free atoms. It adds 0.45 eV per atom to the walk's correction of the crystal's energy by the RPA, which the free atoms' calculated part largely cancels."], "on_the_method": {"uncertainty_of_the_calculation": {"cohesive energy": "0.11 eV per atom"}}}, "run_times": {"this_calculation": ["Our DFT code, PBEsol ground state (8 atoms, 3×3×3 k-mesh): 3 s on 4 vCPUs (AMD EPYC).", "Our DFT code, free-projection AFQMC energy with its PBEsol orbitals (8 atoms, 1 k-point, 48 correlated electrons, 156 orbitals, statistical error of 0.7 meV per atom): 4.2 min on 16 vCPUs (AMD EPYC).", "Our DFT code, free-projection AFQMC energy with its PBEsol orbitals (8 atoms, 1 k-point, 48 correlated electrons, 288 orbitals, statistical error of 1.1 meV per atom): 20 min on 32 vCPUs (Intel Xeon)."]}}